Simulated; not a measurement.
{"formula": "Ag5SbS4", "space_group": "Cmc2_1", "property": "point defect", "of": {"defect": "Ag vacancy", "site": ["Ag", "8b", 0.1927, 0.0592, 0.3485]}, "method": {"name": "r²SCAN supercell at one k-point, searched from several starting structures in PBEsol, corrected for its size, and set against HSE06's band edges", "program": "VASP 6.6.1, with our DFT code for the band edges and the permittivity, and pydefect 0.10.1 for the correction"}, "notes": ["The remaining notes are on the crystal's structure and ground state.", "r²SCAN puts Cu's and Ag's filled d levels too high, so such a compound's gap is typically 0.6 to 1.1 eV too narrow, and can close."], "caution": "Some of these results are doubtful; see the notes after them.", "structure": {"cell": {"a": 7.79, "b": 12.387, "c": 8.811}, "sites": [["Ag", "4a", 0, 0.1426, 0], ["Ag", "8b", 0.1927, 0.0592, 0.3485], ["Ag", "8b", 0.1845, 0.3776, 0.161], ["Sb", "4a", 0, 0.3267, 0.5645], ["S", "4a", 0, 0.0254, 0.6522], ["S", "4a", 0, 0.4843, 0.9713], ["S", "8b", 0.2318, 0.2659, 0.3974]], "relaxed_in": "r²SCAN", "starting_structure": "a measured one from the Crystallography Open Database"}, "values": {"host_band_gap_eV": 1.56, "stable_charges": [0, -1], "transition_levels": [{"charges": "0/-1", "above_valence_band_eV": 0.04, "below_conduction_band_eV": 1.52, "kind": "shallow acceptor"}], "formation_energy_with_fermi_level_at_valence_band_top_eV": {"0": 0.77, "-1": 0.81}, "formation_energy_with_fermi_level_in_mid_gap_eV": 0.03, "growth_for_these_energies": {"favours_the_defect": "most", "chemical_potentials_from_elements_at_0_K_eV": {"Ag": -0.17}, "in_equilibrium_with": ["the phases into which the crystal would decompose, in its place", "solid Ag₂S from the Materials Project", "solid AgS₂ (structure by analogy)"]}, "opposite_growth": {"chemical_potentials_from_elements_at_0_K_eV": {"Ag": 0.0}, "in_equilibrium_with": ["the phases into which the crystal would decompose, in its place", "elemental Ag"], "adds_to_formation_energy_eV": 0.17}}, "ground_state": {"method": "r²SCAN", "program": "our DFT code", "energy_above_hull_meV_per_atom": 8, "magnetic_order": "none"}, "notes_on_the_results": {"notes": ["Charges from +1 to −1 were calculated, in a supercell of 60 atoms whose images lie 11.5 Å apart. There, at one mean-value k-point, away from Γ, VASP relaxed 13 defect structures with PBEsol, and then, with r²SCAN, the best at each charge that the defect held. A relaxation stops, often at its first step in the second functional, once it is predicted to gain under 4 meV more in the first or 8 meV in the second, and that gain is counted. One that runs out of steps may have up to 50 meV left. The size correction (after Kumagai and Oba) uses a static permittivity taken as 15.2 to 19.0 by axis. In our DFT code's perturbation theory with r²SCAN a polar vibration is too near zero in frequency to fix the permittivity, and that vibration is taken as real and very soft. Of three sites it is on the one that is lowest at a charge of −1, by 0.01 and 0.40 eV in PBEsol. Its other charges were started only there, and on another site its levels may differ.", "Aligned by the mean electrostatic potential, HSE06's valence-band top lies 0.45 eV below r²SCAN's, and its conduction-band bottom 0.11 eV above r²SCAN's, whose gap is 1.00 eV with the supercell's settings. These values leave out spin–orbit coupling, which narrows the ground state's gap by 0.03 eV. Unless it is said below, a deep level stays put while those edges move, so its depth changes by that edge's shift.", "The level (0/−1) is shallow: no deeper state of its hole was found by a search that began in PBEsol, and a hydrogen-like model with a calculated band mass of 0.89 free-electron masses binds it by roughly 0.043 eV.", "At a charge of −1, its 3 nearest S (at first 2.52 to 2.68 Å away) move by under 0.05 Å on average, and its 3 nearest Ag (at first 2.95 to 3.02 Å away) move by 0.3 to 0.8 Å inwards.", "These energies put the crystal 8 meV per atom above its competing phases of other formulas, which is within the functional's error, so it is taken as level with them, which narrows the chemical potentials' range or fixes them.", "With the Fermi level less than 0.75 eV below the conduction-band bottom its energy is below zero, so it would form until it had pushed the Fermi level back."], "on_the_method": {"known_error": "This sort of defect wasn't checked systematically, but donors' levels deeper than 0.1 eV were 0.4 eV from measured ones on average, and anion vacancies' 0.6 eV; formation energies were 0.5 eV off for Schottky and Frenkel pairs, nearly all in halides, and a like calculation of neutral oxygen vacancies was 0.8 eV off."}}, "run_times": {"this_property": ["Our DFT code, r²SCAN single point (20 atoms, 36 k-points): 21 s on 4 vCPUs (AMD EPYC).", "Our DFT code, HSE06 single point with band energies (20 atoms, 45 k-points, bands at 1 k-point): 5.5 min on 16 vCPUs (AMD EPYC).", "Our DFT code, r²SCAN single point with band energies (20 atoms, 48 k-points, bands at 4 k-points): 32 s on 4 vCPUs (AMD EPYC).", "Our DFT code, r²SCAN DFPT Γ-point phonons, permittivity and Born charges with their ground state (20 atoms, 60 k-points, further k-points of its own for the field's response): 5.0 min on 16 vCPUs (AMD EPYC).", "Our DFT code, r²SCAN DFPT Γ-point phonons with their ground state (20 atoms, 240 k-points): 7.7 min on 16 vCPUs (AMD EPYC).", "pydefect, finite-size charge corrections, 12 runs: 2 s each on 4 vCPUs (AMD EPYC), summing to 24 s.", "Its runs, timed or not, include those on the perfect crystal, and any on an element, but not those behind its hull of competing phases."]}}